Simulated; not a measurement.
{"property": "capture of carriers at a defect's level", "host": "wurtzite GaN", "formula": "GaN", "space_group": "P6_3mc", "defect": "B on a site of Ga next to an interstitial N", "symbol": "B_Ga–N_i", "level": "(0/-1)", "series": ["Capture at the levels of B_Ga–N_i in wurtzite GaN", "Capture at the (0/-1) level of B_Ga in wurtzite GaN, alone and with a neighbouring defect", "Capture at the (0/-1) level of N_i in wurtzite GaN, alone and with a neighbouring defect"], "method": "Every value is calculated by DFT, and not measured, in our plane-wave PAW DFT code. Each is under its method's name: the screened hybrid HSE06; DD-r²SCAN, which is r²SCAN with a share of 1/ε∞ = 0.184 of unscreened exact exchange; the middle-range hybrid HISS; or plain r²SCAN, whose gap is too narrow. The cell has 156 sites, on r²SCAN's lattice, with one mean-value k-point and smooth cutoffs centred on 480 eV (HSE06 and HISS) and 510 eV (DD-r²SCAN and r²SCAN). Each charge's start came from a search of many sites, shapes and spins in r²SCAN and HSE06, on an earlier build. HSE06 relaxed those starts. To find two states that a downhill path joins, one charge's structure is then given the other charge and relaxed. Each method relaxed both states at those spins, and followed each along the line through the minima, with closed shells kept unpolarised. Lower electronic states were searched for at both minima's structures, and not at the other points. The points take a looser SCF tolerance than the default, which moved a test's energy by under 0.2 meV. Where the carrier leaves its orbital on the defect, the difference of the two curves is extended as a straight line. Levels have Kumagai and Oba's correction (Phys. Rev. B 89, 195205), and count from that method's own band edges. The ions beyond the cell are added, as a second vibration that a point charge displaces, to the relaxation energies, Huang–Rhys factors, light, barriers and cross-sections. Cross-sections follow Alkauskas, Yan and Van de Walle (Phys. Rev. B 90, 075202), on each method's anharmonic curves. All take HSE06's electron–phonon coupling with the bands within 26 meV of the edge, uncorrected for the cell's charge, and a point charge's Sommerfeld factor at HSE06's harmonic mean mass. That analysis is by our own code. There is no spin–orbit coupling, dispersion term, vibrational entropy or narrowing of the gap by vibrations.", "lab_check": {"result": "This kind missed most of the marks that were set before it was compared with measurements. Only its levels passed. The figures are HSE06's, mostly for Si, Ge and GaN, and no gate oxide or silicon nitride was checked.", "levels": "Passed in HSE06 and DD-r²SCAN, and missed in the other two. 55 of 57 were found, and missed by 0.13 eV on average (10% of the gap), and by up to 0.67. DD-r²SCAN's missed by 0.13, HISS's by 0.18 and r²SCAN's by 0.28. Differences within a host missed by 0.14 eV, which is 90% of their mean size, though those over 0.2 eV had the right sign in 93% of pairs. The only three in oxides (Ga₂O₃ and ZnO) were all about 0.4 eV too shallow (34 to 71% of their depth). HSE06's gaps of GaN and AlN are 8% too narrow, and the other hybrids' 5 to 16% too wide. Oxides' gaps may be further off.", "relaxation_energies": "Missed. 20 were too large by 0.17 eV on average (53% of the measured mean), as an offset and not a factor, and the other hybrids' were larger still. In GaN about 0.07 eV of that comes from how the measured ones are defined. Changes within a host were good to 28%, and those over 0.1 eV had the right sign in 96% of pairs. Ten phonon energies were 37% too low, largely as they leave out the ions beyond the cell.", "light": "Missed. All 16 energies were too low, by 0.45 eV on average (17%; DD-r²SCAN's missed by 12% and HISS's by 11%) and by up to 1.3 in ZnO, though changes over 0.2 eV within a host all had the right sign. Ten widths in GaN were within 11% on average, but their order was unreliable.", "cross_sections": "Missed badly. 30 of 44 got a value. The 16 that release under three times their relaxation energy were off by a median factor of 10, and by up to 10⁵. The other 14 were off by a median factor of about 6,000, and by up to 10¹⁰ or more, nearly all too low, as were all 7 at attractive centres.", "barriers": "Missed. The cross-sections' own had a value for only 11, which missed by 0.02 eV on average, or as much as their size. Of the 16 classical barriers on the curves, 8 were under 0.1 eV, and the rest were 0.12 to 2.3 eV. So a high barrier or a small cross-section here doesn't show that the real capture is slow."}, "known_error": "A random sample, of 69 levels of 25 defects, was repeated in HSE06 in a cell about twice as large, at one k-point. In gaps over 2 eV the levels moved by 0.3% of the gap on average, the relaxation energies by 1.5% of their mean and the barriers by 5% of theirs. In narrower gaps those were 1.3%, 7% and 27%, the last mostly in a few cases. Cross-sections typically moved under twofold, but at worst by over 10⁵ (in Ge). By the later, fuller set of those repeats, about one in nine distances between the minima, and one in seven Huang–Rhys factors, moved by 10% or more. Searching 26 crossings in all coordinates changed their barriers by about 20% of their mean, and lowered 5 by over 0.1 eV. In a small cell, VASP's HSE06 repeated 172 sums of the two relaxation energies to 0.3% of their mean in the wider gaps, and to 0.5% in the narrower. In one more it ended in another electronic state, and was 55% higher. A barrier that rests on an extended curve is rough. Searching 61 defects again, with three times the random moves, found a lower state at 7 of their 183 stable charges (4%).", "definitions": "Q is the mass-weighted distance along the straight line from the higher charge's minimum (x = 0) to the lower's (x = 1). A charge's relaxation energy is its energy at the other's structure above its own minimum. Its phonon energy is from the cell's curvature along Q about that minimum, and its Huang–Rhys factor counts the phonons in its relaxation. A barrier on the curves is the least classical energy at which the two states meet, with the carrier at its band's edge. Tunnelling or a crossing off the line can make a real activation energy far lower, and a repulsive centre's field adds to it. Marcus's is (released − λ)²/4λ, for the mean relaxation energy λ, where the two are within twofold. A capture is inverted if it releases more than the final charge's relaxation energy. Light's energies are vertical ones, between the level and that band's edge. They're given where they lie in the gap and both charges keep the carrier on the defect, and don't show that it glows. A width is at half height, for a Gaussian. It takes one vibration along the line for all those in the cell, and so is narrower than they would give wherever soft and stiff ones both take part. A cross-section is for direct capture by many phonons alone, into one final structure, and is the coefficient over √(3kT/m), with the density-of-states mass. It leaves out capture through excited or hydrogen-like states, other vibrations, Auger capture and light, so a real one can be far larger. The carrier is taken to be in its band, though many oxides trap holes by themselves. A host's atom between the sites, with an empty site beside it, has sometimes just swung aside by about 1 Å, with its bonds whole. A small v is a vacancy.", "band_gap_eV": {"HSE06": 3.21, "DD-r²SCAN": 3.69, "HISS": 4.06, "r²SCAN": 2.36}, "level_above_valence_band_eV": {"HSE06": 2.49, "DD-r²SCAN": 2.73, "HISS": 2.9, "r²SCAN": 1.92}, "distance_between_the_minima_u½Å": {"HSE06": 1.46, "DD-r²SCAN": 1.46, "HISS": 1.57, "r²SCAN": 1.4}, "longest_move_of_an_atom_Å": {"HSE06": 0.1, "DD-r²SCAN": 0.1, "HISS": 0.13, "r²SCAN": 0.09}, "part_of_each_relaxation_energy_from_ions_beyond_the_cell_eV": 0.14, "states": [{"charge": 0, "net_spin_μB": 1, "structure_in_HSE06": "One N lies between the sites, with 1 N at 1.35 Å, 1 B at 1.50 Å and 1 Ga at 2.17 Å. One B lies 0.35 Å from a 4-fold site of Ga, with 4 N at 1.50 to 1.65 Å. Those two atoms are 1.50 Å apart.", "relaxation_energy_eV": {"HSE06": 0.85, "DD-r²SCAN": 0.88, "HISS": 0.94, "r²SCAN": 0.79}, "phonon_energy_meV": {"HSE06": 53, "DD-r²SCAN": 54, "HISS": 52, "r²SCAN": 53}, "Huang_Rhys_factor": {"HSE06": 15.0, "DD-r²SCAN": 15.0, "HISS": 17.0, "r²SCAN": 14.0}}, {"charge": -1, "net_spin_μB": 0, "structure_in_HSE06": "One N lies between the sites, with 1 B at 1.45 Å, 1 N at 1.45 Å and 1 Ga at 1.99 Å. One B lies 0.33 Å from a 4-fold site of Ga, with 4 N at 1.45 to 1.70 Å. Those two atoms are 1.45 Å apart.", "relaxation_energy_eV": {"HSE06": 0.86, "DD-r²SCAN": 0.89, "HISS": 0.95, "r²SCAN": 0.81}, "phonon_energy_meV": {"HSE06": 54, "DD-r²SCAN": 55, "HISS": 54, "r²SCAN": 54}, "Huang_Rhys_factor": {"HSE06": 15.0, "DD-r²SCAN": 15.0, "HISS": 16.0, "r²SCAN": 14.0}}], "electron_capture": {"reaction": "B_Ga–N_i(0) + e⁻ → B_Ga–N_i(-1)", "centre": "neutral", "energy_released_eV": {"HSE06": 0.73, "DD-r²SCAN": 0.96, "HISS": 1.16, "r²SCAN": 0.45}, "barrier_on_the_curves_eV": {"HSE06": 0.01, "DD-r²SCAN": 0.0, "HISS": 0.01, "r²SCAN": 0.04}, "Marcus's_barrier_eV": {"HSE06": 0.0, "DD-r²SCAN": 0.0, "HISS": 0.01, "r²SCAN": 0.04}, "emitted_light_eV": {"DD-r²SCAN": 0.06, "HISS": 0.2}, "absorbed_light_that_frees_the_carrier_eV": {"HSE06": 1.57, "DD-r²SCAN": 1.84, "HISS": 2.09, "r²SCAN": 1.24}, "doubts_on_the_cross_section": "The coupling along the line is very weak, as it is where symmetry forbids it, so other vibrations, or a band just past the edge, may carry the capture.", "direct_multiphonon_cross_section_at_300_K_cm²": {"HSE06": 5.5e-18, "DD-r²SCAN": 7e-18, "HISS": 6.6e-18, "r²SCAN": 1.4e-18}, "its_range_among_the_hybrids_in_decades": 0.1, "in_HSE06": {"coupling_eV_per_u½Å": 0.0018, "coupling_taken_at": "B_Ga–N_i(-1)", "Sommerfeld_factor_at_300_K": 1.0, "coefficient_at_300_K_cm³_per_s": 1.4e-10, "cross_section_cm²": {"150 K": 8.5e-18, "450 K": 4e-18}, "its_activation_energy_near_300_K_eV": -0.02}}, "hole_capture": {"reaction": "B_Ga–N_i(-1) + h⁺ → B_Ga–N_i(0)", "centre": "attractive", "energy_released_eV": {"HSE06": 2.49, "DD-r²SCAN": 2.73, "HISS": 2.9, "r²SCAN": 1.92}, "barrier_rests_on_an_extended_curve_in": "HSE06, DD-r²SCAN and r²SCAN", "Marcus's_barrier_eV": {"HSE06": 0.78, "DD-r²SCAN": 0.96, "HISS": 1.01, "r²SCAN": 0.39}, "emitted_light_eV": {"HSE06": 1.64, "DD-r²SCAN": 1.86, "HISS": 1.97, "r²SCAN": 1.13}, "its_width_at_0_K_eV": {"HSE06": 0.52, "DD-r²SCAN": 0.53, "HISS": 0.54, "r²SCAN": 0.5}, "absorbed_light_that_frees_the_carrier_eV": {"DD-r²SCAN": 3.63, "HISS": 3.86}, "doubts_on_the_cross_section": "An attractive centre often captures much faster through its hydrogen-like states.", "direct_multiphonon_cross_section_at_300_K_cm²": {"HSE06": 2.7e-22, "DD-r²SCAN": 9.3e-24, "HISS": 3.5e-24, "r²SCAN": 3e-19}, "its_range_among_the_hybrids_in_decades": 1.9, "in_HSE06": {"coupling_eV_per_u½Å": 0.005, "coupling_taken_at": "B_Ga–N_i(0)", "Sommerfeld_factor_at_300_K": 12.0, "coefficient_at_300_K_cm³_per_s": 2.7e-15, "cross_section_cm²": {"150 K": 1.4e-22, "450 K": 1.2e-21}, "its_activation_energy_near_300_K_eV": 0.07}}, "agreement_between_methods": {"the_level_lies": {"in the gap's upper half": "HSE06, DD-r²SCAN, HISS and r²SCAN"}, "the_lower_barrier_on_the_curves_is": {"the electron's": "HSE06, DD-r²SCAN, HISS and r²SCAN"}, "the_electron's_capture_is": {"not inverted": "HSE06 and r²SCAN", "inverted": "DD-r²SCAN and HISS"}, "the_hole's_capture_is": {"inverted": "HSE06, DD-r²SCAN, HISS and r²SCAN"}, "range_of_λ_among_the_hybrids_as_percent_of_its_mean": 10}, "atoms_in_HSE06": {"orbital_that_takes_the_carrier": "By Löwdin's projections at x = 0.5 and one k-point, which can make like atoms differ, it has 55% on N1 (mostly p) and 18% on N2 (mostly p), and 1% on the half of the atoms that is furthest from the defect.", "bonds_and_near_distances_that_change_most_Å_from_0_to_-1": ["Ga1–N1 2.173 → 1.993", "Ga1–N6 2.117 → 2.223", "N2–N1 1.349 → 1.454", "Ga3–N2 2.011 → 1.923", "Ga2–N2 2.012 → 1.928", "Ga2–N1 2.402 → 2.340"], "columns": "atom | place at x = 0, in Å from the defect's middle | move to x = 1, in Å | moments at x = 0 and 1, in μB | Bader charges likewise", "nearest_atoms": ["N1 | 0.65 -0.38 0.00 | -0.01 -0.01 0.08 | 0.52 0.00 | -0.97 -1.38", "B1 | -0.65 0.38 0.00 | 0.04 -0.03 0.03 | 0.03 0.00 | 2.20 2.19", "N2 | 1.46 -0.84 -0.97 | 0.06 -0.03 0.00 | 0.21 0.00 | -1.03 -1.20", "N3 | -1.84 -0.51 -0.69 | -0.03 0.00 -0.01 | 0.03 0.00 | -1.78 -1.76", "N4 | -0.47 1.86 -0.69 | -0.01 0.02 -0.01 | 0.02 0.00 | -1.78 -1.76", "N5 | -0.66 0.39 1.65 | -0.04 0.02 0.02 | 0.01 0.00 | -1.77 -1.77", "Ga1 | 1.08 -0.62 2.12 | 0.00 0.00 -0.10 | 0.01 0.00 | 1.71 1.71", "Ga2 | 1.29 -2.69 -0.18 | -0.02 0.06 -0.02 | 0.03 0.00 | 1.70 1.72", "Ga3 | 2.97 0.23 -0.18 | -0.06 -0.01 -0.02 | 0.03 0.00 | 1.70 1.72", "N6 | 1.16 -0.67 4.23 | 0.00 0.00 0.00 | 0.00 0.00 | -1.67 -1.67"]}, "curves_in_HSE06": {"columns": "x | Q in u½Å | the cell's energy in eV above its own minimum, of B_Ga–N_i(0) | of B_Ga–N_i(-1). Brackets mark a point that the curve leaves out, as one charge's electrons are changing their state there or before it, and a dash one that wasn't obtained.", "points": ["-1.86 | -2.72 | 2.609 | –", "-1.38 | -2.01 | 1.408 | (3.512)", "-0.91 | -1.33 | 0.605 | (2.480)", "-0.44 | -0.65 | 0.142 | 1.472", "0.00 | 0.00 | 0.000 | 0.719", "0.25 | 0.37 | 0.044 | 0.409", "0.50 | 0.73 | 0.177 | 0.184", "0.75 | 1.10 | 0.397 | 0.047", "1.00 | 1.46 | 0.704 | 0.000", "1.44 | 2.10 | 1.448 | 0.147", "1.87 | 2.74 | 2.472 | 0.612", "2.31 | 3.37 | (3.710) | 1.417", "2.74 | 4.00 | – | 2.623"]}, "host_crystal": {"primitive_cell_Å": ["3.1839 0.0000 0.0000", "-1.5920 2.7574 0.0000", "0.0000 0.0000 5.1846"], "supercell_matrix": [[3, -1, 1], [-2, -3, 2], [1, -2, -2]], "nearest_image_Å": 12.6, "means_over_directions_in_r²SCAN": {"optical_permittivity": 5.43, "static_permittivity": 9.95, "mean_longitudinal_optical_phonon_meV": 91}, "masses_of_one_band_and_valley_in_HSE06": {"electron": {"density_of_states": 0.2, "harmonic_mean": 0.2}, "hole": {"density_of_states": 1.4, "harmonic_mean": 0.51}}}, "run_times": ["HSE06 relaxation and search for lower electronic states in our DFT code, 3 runs (157 atoms): 21 to 24 s each on one H100.", "HSE06 in our DFT code: both charges' relaxations, the points of both curves, and the searches for lower electronic states (157 atoms): 166 s on one H100.", "HSE06 relaxation of the perfect supercell, and band edges in the primitive cell, in our DFT code (156 atoms): 19 s on one H200.", "HSE06 electron–phonon couplings with the band edges in our DFT code (157 atoms): 122 s on one H100.", "DD-r²SCAN in our DFT code: both charges' relaxations, the points of both curves, and the searches for lower electronic states (157 atoms): 195 s on one H100.", "DD-r²SCAN relaxation of the perfect supercell, and band edges in the primitive cell, in our DFT code (156 atoms): 17 s on one H200.", "HISS in our DFT code: both charges' relaxations, the points of both curves, and the searches for lower electronic states (157 atoms): 249 s on one H100.", "HISS relaxation of the perfect supercell, and band edges in the primitive cell, in our DFT code (156 atoms): 28 s on one H200.", "r²SCAN in our DFT code: both charges' relaxations, the points of both curves, and the searches for lower electronic states (157 atoms): 765 s on 32 vCPUs (Intel Xeon 6975P-C).", "r²SCAN relaxation of the perfect supercell, and band edges in the primitive cell, in our DFT code (156 atoms): 12 s on one H200."]}